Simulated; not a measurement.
{"formula": "CuInTiSe3", "space_group": "Cmcm", "property": "relaxed structure and formation energy", "method": {"name": "r²SCAN", "program": "dft", "known_error": "On compounds other than oxides and halides in our tests, it missed measured formation enthalpies by 0.06 eV per atom and volumes by 1.6% on average. Its competing phases and elements may have used any of our builds. Put on one zero, their energies agreed within 0.13 meV per atom in nine of ten, but about one magnetic run in fifty ended in another state."}, "notes": ["A learned potential took the relaxation's first steps, and DFT finished it. No distortion of lower symmetry was looked for, except any that an order of spins or orbitals brings, so the crystal may be unstable against one.", "The hull is built from a list of measured and predicted phases of these elements, in the same method. Most of those were relaxed by a learned potential and then loosely by DFT, which in a few left the potential's cell as it was.", "In our tests the cohesive energies of 22 transition metals missed by 0.4 eV per atom on average, and a compound carries its elements' errors in proportion.", "A label such as Se1 counts that element's sites, in the structure's order.", "Our list of phases has no other structure of this formula, so none was compared.", "r²SCAN puts Cu's and Ag's filled d levels too high, so such a compound's gap is typically 0.6 to 1.1 eV too narrow, and can close."], "caution": "Some of these results are doubtful; see the notes after them.", "values": {"formation_energy_eV_per_atom": -0.789, "energy_above_hull_meV_per_atom": 87, "cohesive_energy_eV_per_atom": 3.88, "band_gap_eV": 0.0, "states_at_fermi_level_per_eV_per_atom": 0.09, "unenhanced_sommerfeld_coefficient_mJ_per_K2_per_mol_of_atoms": 0.2, "density_g_per_cm3": 5.93, "volume_Å3_per_atom": 21.61, "magnetic_order": "none", "dimensions_of_bonding": 3, "is_polar": false, "nearest_neighbours_Å": {"Cu–Se": 2.37, "Ti–Se": 2.61, "In–Se": 3.19}, "neighbours": {"Cu": "4 Se (2 at 2.37 and 2 at 2.39 Å), 4 Ti at 3.13 Å and 2 In at 3.53 Å [CuSe₄ tetrahedron, angles 102 to 116°]", "In": "8 Se (2 at 3.19, 4 at 3.24 and 2 at 3.42 Å), 2 Cu at 3.53 Å and 2 In at 3.71 Å", "Ti": "6 Se (4 at 2.61 and 2 at 2.65 Å) and 4 Cu at 3.13 Å [TiSe₆ octahedron, angles 85 to 95°]", "Se1": "2 Cu at 2.39 Å (102° apart), 2 Ti at 2.65 Å and 2 In at 3.19 Å", "Se2": "1 Cu at 2.37 Å, 2 Ti at 2.61 Å and 3 In (2 at 3.24 and 1 at 3.42 Å)"}, "shortest_distances_of_other_pairs_Å": {"Cu–Cu": 3.71, "Ti–Ti": 3.71}, "lowest_mixture_of_other_formulas": [{"formula": "TiSe2", "space_group": "P-3m1", "share_of_atoms": 0.5, "formation_energy_eV_per_atom": -1.297, "structure_is_from": "the Materials Project"}, {"formula": "InSe", "space_group": "P6_3/mmc", "share_of_atoms": 0.333, "formation_energy_eV_per_atom": -0.682, "structure_is_from": "the Materials Project"}, {"formula": "Cu", "share_of_atoms": 0.167}], "energy_above_that_mixture_meV_per_atom": 87}, "structure": {"cell": {"a": 3.711, "b": 14.196, "c": 9.842}, "sites": [["Cu", "4c", 0, 0.4627, 0.25], ["In", "4c", 0, 0.7512, 0.25], ["Ti", "4a", 0, 0, 0], ["Se", "4c", 0, 0.0686, 0.25], ["Se", "8f", 0, 0.3744, 0.0461]], "relaxed_in": "r²SCAN", "before_relaxation": {"source": "a calculated one from the Open Quantum Materials Database", "space_group": "Cmcm", "cell": {"a": 3.697, "b": 14.085, "c": 9.818}, "sites": [["Cu", "4c", 0, 0.462, 0.25], ["In", "4c", 0, 0.7561, 0.25], ["Ti", "4a", 0, 0, 0], ["Se", "4c", 0, 0.0711, 0.25], ["Se", "8f", 0, 0.3715, 0.0439]]}}, "notes_on_the_results": {"notes": ["The states at the Fermi level are averaged over about 0.1 eV. Its bands overlap so little that this average may be what gives it most of them, so they and the Sommerfeld coefficient are only rough.", "Through its 4 Se, Cu shares edges with 3 In and 4 Ti, and corners with 2 Cu (Cu–Se–Cu 102°) and 4 In. Through its 8 Se, In shares faces with 2 In, edges with 3 Cu, 4 In and 6 Ti, and corners with 4 Cu and 4 Ti. Through its 6 Se, Ti shares edges with 4 Cu, 6 In and 2 Ti, and corners with 4 In and 2 Ti (Ti–Se–Ti 137°).", "The formation energy is relative to fcc Cu, tetragonal In, ω-Ti (lower in r²SCAN than its usual form) and trigonal Se.", "No lower state came from starting with parallel or opposed spins. The relaxation ended with a net 0.05 μB in its cell of 12 atoms, which counts as only a trace, so the final run had no spin.", "It has no gap, as the valence and conduction bands overlap, by at least 0.07 eV."]}, "run_times": {"relaxation_and_ground_state": ["The learned potential PET-MAD, first guess at the structure, which DFT may not use (12 atoms): 13 s on 4 vCPUs (AMD EPYC).", "r²SCAN single point, 5 runs (12 atoms): from 20 s (144 k-points, light settings) to 36 s (144 k-points, spin-polarised, light settings) on 4 vCPUs (Intel Xeon), summing to 2.4 min.", "r²SCAN single point, 5 runs (spin-polarised, light settings): from 24 s (12 atoms, 144 k-points) to 81 s (24 atoms, 72 k-points) on 16 vCPUs (Intel Xeon), summing to 4.4 min.", "r²SCAN relaxation, 3 runs (12 atoms): from 34 s (432 k-points, 3 steps) to 40 s (144 k-points, spin-polarised, 7 steps) on 16 vCPUs (Intel Xeon), summing to 1.8 min.", "r²SCAN single point with band energies, 3 runs (12 atoms, 180 k-points): from 21 s (bands at 39 k-points) to 29 s (bands at 513 k-points) on 16 vCPUs (Intel Xeon), summing to 76 s.", "r²SCAN single point with band energies (12 atoms, 180 k-points, bands at 11 k-points): 55 s on 4 vCPUs (Intel Xeon).", "Together these used 2.2 vCPU-hours."]}}